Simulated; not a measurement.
{"material": "amorphous GeO₂", "defect": "interstitial C", "method": "These results are calculated by density functional theory, in the hybrid HSE06 unless a key names another functional. The film is modelled by 6 periodic cells, with no surface, which were chosen from 11 for a low energy and a wide gap. First the learned potential PET-MAD-S 1.6 quenched them from the melt at about 60 K/ps, with springs to keep hot anions from pairing. r²SCAN then aged each by keeping whichever of over 100 local disturbances lowered it, and r²SCAN+rVV10 relaxed it to zero stress. Plain r²SCAN then relaxed its atoms once more. Each site is a random hollow of a cell. The film only relaxes about the defect, and isn't melted or annealed with it, so an impurity that was there during growth may be bonded otherwise. The search can move the defect by a bond or more, and to another place at each charge. Our plane-wave PAW DFT code relaxed each charge at fixed volume and spin, first in r²SCAN (500 eV) from distorted starts and from the neighbouring charges' structures, and then in HSE06 (450 eV) from the best of those, at the k-point (¼, ¼, ¼), with Γ too for the band edges. Spin–orbit coupling and zero-point motion are left out. Charged cells have Kumagai and Oba's correction, and vertical levels that of Gake et al., both in our own code, with the film's dielectric constants from perturbation theory in r²SCAN, at Γ in one to three of its cells. A carrier that is trapped away from the defect gets a point charge of its own, even in a neutral cell. Where such a neutral has one pair and no spin, the defect's point charge is shifted by the dipole of the ions' moves. With a distant carrier the correction is rough, and can be off by more than the error stated below.", "known_error": "In our tests, mostly on vacancies, H and main-group guests in oxides and nitrides, a site's thermodynamic level in HSE06 moved by 0.05 eV in VASP at the same structures (root mean square), by 0.2 in a cell four times as large, and by 0.2 with 60% more starts, which moved a mean of six sites by 0.1. Most hardly moved, and a few by 1 eV or more. Those starts moved HSE06's vertical levels by 0.4 eV, and formation energies in both HSE06 and r²SCAN by 0.2, apart from two sites in Si₃N₄. Where we compared them, HSE06's gaps of such cells lay from about 1.5 eV under measured ones (SiO₂ and AlN) to about 1 over (Nb₂O₅), so whether a level near an edge is in a real film's gap isn't settled.", "check_against_measurements": "In HSE06, eleven vertical levels in amorphous oxides were 0.9 eV from measured absorption, photoemission and detrapping energies (root mean square), which misses our bar of 0.6, though an absorption also has the attraction that these leave out. The error in a change was 1.2 eV, against 2.1 for predicting none. HSE06's thermodynamic levels in two silicate glasses failed against redox potentials in melts: under 80% of pairs were in order, and changes were worse than predicting none. A melt compensates each charge and these cells don't, and the errors follow the defect's charge, by about 1 eV for each unit.", "definitions": "A level is the Fermi level at which two relaxed charges are equal in energy, whatever barrier lies between them. A vertical level keeps the atoms of its first charge, and has no attraction between electron and hole. Each method's edges are its own highest filled and lowest empty levels of the same cell with nothing added. They can be tail states, and they and the film's own traps can lie on the miscoordinated atoms that a fast quench leaves. U is the level at which a charge gains an electron less that at which it loses one. It is given only at sites where every carrier is on or beside the defect, and the spin on the C changes in both steps with no bond between anions made or broken, so its mean needn't be the difference of the mean levels. A carrier counts as spread if under about half of it lies in a sphere of 15 atoms' volume. So small a cell can't hold a shallow, hydrogen-like state. A state with no unpaired electron is spin-restricted. Each method has its own state of each charge, which is the lowest that it found before any correction, except that one with a spread carrier has to be 0.7 eV lower to count, and one with a carrier trapped elsewhere 0.5 eV. Charges that weren't tried can be lower, as the film itself can trap further carriers. A bond is any contact within 0.45 Å of the covalent radii's sum that no third atom bridges at over 80°. But two cations, or two anions, that have two N or O neighbours in common count as bonded only if they share a filled orbital near the gap. Formation energies have the Fermi level at the method's own valence edge, and exchange atoms with graphite. They leave out what the glass itself gained, where undoing the defect shows a gain. If the C held all the change, its formal valence would be the charge.", "charges_tried": ["+2", "+1", "0", "−1", "−2"], "charges_left_out_as_too_large_for_the_cell": ["+4", "+3", "−3", "−4"], "sites": 6, "levels": [{"charges": "+2/+1", "above_valence_edge_in_hse06_ev": null, "below_conduction_edge_in_hse06_ev": null, "above_valence_edge_by_site_in_hse06_ev": [3.07, null, 3.16, 3.05, 3.55, 3.75], "above_valence_edge_where_all_carriers_are_on_or_beside_the_defect_in_hse06_ev": {"mean": 3.26, "standard_deviation": 0.33, "sites": 4}, "above_valence_edge_in_r2scan_ev": null, "notes_on_hse06": ["At 1 of the 6 sites there is no value, as our model of point charges can't reliably place the carriers of charge +1.", "At 1 of the 6 sites the spin changes on the atoms beside the C, and hardly on the C itself.", "At 1 of the 6 sites a carrier lies mainly on the film's atoms beyond the defect's first neighbours at charge +1, in a trap that the film has anyway or that the defect made."]}, {"charges": "+1/0", "above_valence_edge_in_hse06_ev": null, "below_conduction_edge_in_hse06_ev": null, "above_valence_edge_by_site_in_hse06_ev": [2.19, null, 2.13, 2.36, 2.99, 2.13], "above_valence_edge_where_all_carriers_are_on_or_beside_the_defect_in_hse06_ev": {"mean": 2.2, "standard_deviation": 0.11, "sites": 4}, "above_valence_edge_in_r2scan_ev": null, "notes_on_hse06": ["At 1 of the 6 sites there is no value, as our model of point charges can't reliably place the carriers of charge +1.", "At 1 of the 6 sites the spin changes on the atoms beside the C, and hardly on the C itself.", "At 1 of the 6 sites a carrier lies mainly on the film's atoms beyond the defect's first neighbours at charge +1, in a trap that the film has anyway or that the defect made."]}, {"charges": "0/−1", "above_valence_edge_in_hse06_ev": {"mean": 5.02, "standard_deviation": 0.19, "sites": 6}, "below_conduction_edge_in_hse06_ev": {"mean": 0.2, "standard_deviation": 0.21, "sites": 6}, "above_valence_edge_by_site_in_hse06_ev": [5.16, 4.88, 5.35, 4.91, 4.91, 4.91], "above_valence_edge_where_all_carriers_are_on_or_beside_the_defect_in_hse06_ev": {"mean": 5.06, "standard_deviation": 0.25, "sites": 3}, "above_valence_edge_in_r2scan_ev": {"mean": 4.05, "standard_deviation": 0.18, "sites": 6}, "notes_on_hse06": ["At 3 of the 6 sites a carrier lies mainly on the film's atoms beyond the defect's first neighbours at charge −1, in a trap that the film has anyway or that the defect made.", "At 1 of the 6 sites it lies above the conduction edge, so charge −1 is at best metastable."]}, {"charges": "−1/−2", "above_valence_edge_in_hse06_ev": null, "below_conduction_edge_in_hse06_ev": null, "above_valence_edge_by_site_in_hse06_ev": [null, null, 4.98, null, 5.58, 4.8], "above_valence_edge_in_r2scan_ev": null, "notes_on_hse06": ["At 3 of the 6 sites there is no value, as our model of point charges can't reliably place the carriers of charge −2.", "At 1 of the 6 sites neither charge is the lowest anywhere in the gap.", "At 1 of the 6 sites it lies above the conduction edge, so charge −2 is at best metastable."]}, {"charges": "+2/0", "above_valence_edge_in_hse06_ev": {"mean": 2.91, "standard_deviation": 0.3, "sites": 6}, "below_conduction_edge_in_hse06_ev": {"mean": 2.31, "standard_deviation": 0.32, "sites": 6}, "above_valence_edge_by_site_in_hse06_ev": [2.63, 3.28, 2.65, 2.71, 3.27, 2.94], "above_valence_edge_where_all_carriers_are_on_or_beside_the_defect_in_hse06_ev": {"mean": 2.84, "standard_deviation": 0.27, "sites": 5}, "above_valence_edge_in_r2scan_ev": null, "notes_on_hse06": ["At 1 of the 6 sites a carrier lies mainly on the film's atoms beyond the defect's first neighbours at charge +2, in a trap that the film has anyway or that the defect made."]}, {"charges": "0/−2", "above_valence_edge_in_hse06_ev": null, "below_conduction_edge_in_hse06_ev": null, "above_valence_edge_by_site_in_hse06_ev": [null, null, 5.16, null, 5.24, 4.86], "above_valence_edge_in_r2scan_ev": null, "notes_on_hse06": ["At 3 of the 6 sites there is no value, as our model of point charges can't reliably place the carriers of charge −2.", "At 2 of the 6 sites it lies above the conduction edge, so charge −2 is at best metastable."]}], "vertical_levels": [{"from_charge": "+1", "to_charge": "+2", "above_valence_edge_in_hse06_ev": {"mean": -0.4, "standard_deviation": 0.07, "sites": 4}, "below_conduction_edge_in_hse06_ev": {"mean": 5.61, "standard_deviation": 0.15, "sites": 4}, "above_valence_edge_by_site_in_hse06_ev": [-0.42, null, -0.48, -0.38, null, -0.33], "notes_on_hse06": ["At 4 of the 6 sites it lies within the valence band.", "At 2 of the 6 sites there is no value, as a carrier lay away from the defect, the orbital nearest the gap wasn't the defect's, the changed state wasn't found on it, a calculation failed, or a relaxed state is in doubt. Any mean leaves such sites out."]}, {"from_charge": "+1", "to_charge": "0", "above_valence_edge_in_hse06_ev": {"mean": 3.44, "standard_deviation": 0.26, "sites": 4}, "below_conduction_edge_in_hse06_ev": {"mean": 1.77, "standard_deviation": 0.31, "sites": 4}, "above_valence_edge_by_site_in_hse06_ev": [3.38, null, 3.3, 3.82, null, 3.27], "notes_on_hse06": ["At 2 of the 6 sites there is no value, as a carrier lay away from the defect, the orbital nearest the gap wasn't the defect's, the changed state wasn't found on it, a calculation failed, or a relaxed state is in doubt. Any mean leaves such sites out."]}, {"from_charge": "0", "to_charge": "+1", "above_valence_edge_in_hse06_ev": {"mean": 0.99, "standard_deviation": 0.16, "sites": 6}, "below_conduction_edge_in_hse06_ev": {"mean": 4.24, "standard_deviation": 0.15, "sites": 6}, "above_valence_edge_by_site_in_hse06_ev": [1.13, 1.0, 1.07, 0.75, 0.86, 1.13]}, {"from_charge": "−1", "to_charge": "0", "above_valence_edge_in_hse06_ev": {"mean": 2.65, "standard_deviation": 0.68, "sites": 3}, "below_conduction_edge_in_hse06_ev": {"mean": 2.51, "standard_deviation": 0.66, "sites": 3}, "above_valence_edge_by_site_in_hse06_ev": [null, null, 1.9, null, 3.23, 2.83], "notes_on_hse06": ["At 3 of the 6 sites there is no value, as a carrier lay away from the defect, the orbital nearest the gap wasn't the defect's, the changed state wasn't found on it, or a calculation failed. Any mean leaves such sites out."]}, {"from_charge": "−1", "to_charge": "−2", "above_valence_edge_in_hse06_ev": {"mean": 6.59, "sites": 1}, "below_conduction_edge_in_hse06_ev": {"mean": -1.44, "sites": 1}, "above_valence_edge_by_site_in_hse06_ev": [null, null, 6.59, null, null, null], "notes_on_hse06": ["At 5 of the 6 sites there is no value, as a carrier lay away from the defect, the orbital nearest the gap wasn't the defect's, the changed state wasn't found on it, a calculation failed, or a relaxed state is in doubt. Any mean leaves such sites out.", "At 1 of the 6 sites it lies within the conduction band."]}, {"from_charge": "−2", "to_charge": "−1", "above_valence_edge_in_hse06_ev": {"mean": 2.9, "standard_deviation": 0.53, "sites": 3}, "below_conduction_edge_in_hse06_ev": {"mean": 2.27, "standard_deviation": 0.54, "sites": 3}, "above_valence_edge_by_site_in_hse06_ev": [null, null, 3.45, null, 2.88, 2.38], "notes_on_hse06": ["At 3 of the 6 sites there is no value, as a carrier lay away from the defect, the orbital nearest the gap wasn't the defect's, the changed state wasn't found on it, a calculation failed, or a relaxed state is in doubt. Any mean leaves such sites out."]}], "u_by_charge_in_hse06_ev": {"+1": {"mean": -1.18, "standard_deviation": 0.39, "sites": 3}, "0": {"mean": 3.0, "standard_deviation": 0.31, "sites": 2}, "−1": {"mean": 0.06, "standard_deviation": 0.54, "sites": 3}}, "states_in_hse06": [{"charge": "+2", "sites_by_where_its_carriers_lie": {"on or beside the defect": 5, "some trapped elsewhere in the film": 1}, "sites_where_it_is_the_lowest_of_the_charges_tried_somewhere_in_the_gap": 3, "sites_where_the_lowest_charge_is_unknown_as_one_has_no_energy": 3, "sites_by_unpaired_electrons": {"0": 6}, "the_guests_spin_and_bonds_are_of": "the 5 of these sites with no carrier elsewhere", "bonds_of_the_added_C": {"O": {"mean_number": 1.8, "mean_length_angstrom": 1.23}, "Ge": {"mean_number": 0.6, "mean_length_angstrom": 2.07}}, "formation_energy_in_r2scan_ev": null}, {"charge": "+1", "sites_by_where_its_carriers_lie": {"on or beside the defect": 4, "some trapped elsewhere in the film": 2}, "sites_where_it_is_the_lowest_of_the_charges_tried_somewhere_in_the_gap": 0, "sites_where_the_lowest_charge_is_unknown_as_one_has_no_energy": 3, "sites_by_unpaired_electrons": {"1": 6}, "sites_by_element_with_most_spin": {"O": 3, "Ge": 3}, "the_guests_spin_and_bonds_are_of": "the 4 of these sites with no carrier elsewhere", "spin_on_the_added_C_where_the_state_has_unpaired_electrons": {"mean": 0.14, "standard_deviation": 0.09, "sites": 4}, "bonds_of_the_added_C": {"Ge": {"mean_number": 1.8, "mean_length_angstrom": 2.13}, "O": {"mean_number": 1.2, "mean_length_angstrom": 1.19}}, "formation_energy_in_r2scan_ev": null}, {"charge": "0", "sites_by_where_its_carriers_lie": {"on or beside the defect": 6}, "sites_where_it_is_the_lowest_of_the_charges_tried_somewhere_in_the_gap": 3, "sites_where_the_lowest_charge_is_unknown_as_one_has_no_energy": 3, "sites_by_unpaired_electrons": {"0": 6}, "bonds_of_the_added_C": {"Ge": {"mean_number": 1.7, "mean_length_angstrom": 2.01}, "O": {"mean_number": 1.0, "mean_length_angstrom": 1.17}}, "formation_energy_in_r2scan_ev": {"mean": 2.28, "standard_deviation": 0.45, "sites": 6}}, {"charge": "−1", "sites_by_where_its_carriers_lie": {"some trapped elsewhere in the film": 3, "on or beside the defect": 3}, "sites_where_it_is_the_lowest_of_the_charges_tried_somewhere_in_the_gap": 1, "sites_where_the_lowest_charge_is_unknown_as_one_has_no_energy": 3, "sites_by_unpaired_electrons": {"1": 6}, "sites_by_element_with_most_spin": {"Ge": 3, "C": 3}, "the_guests_spin_and_bonds_are_of": "the 3 of these sites with no carrier elsewhere", "spin_on_the_added_C_where_the_state_has_unpaired_electrons": {"mean": 0.67, "standard_deviation": 0.08, "sites": 3}, "bonds_of_the_added_C": {"Ge": {"mean_number": 2.0, "mean_length_angstrom": 1.92}, "O": {"mean_number": 1.0, "mean_length_angstrom": 1.32}}, "formation_energy_in_r2scan_ev": {"mean": 6.33, "standard_deviation": 0.51, "sites": 6}}, {"charge": "−2", "sites_by_where_its_carriers_lie": {"some trapped elsewhere in the film": 3, "on or beside the defect": 3}, "sites_where_it_is_the_lowest_of_the_charges_tried_somewhere_in_the_gap": 1, "sites_where_the_lowest_charge_is_unknown_as_one_has_no_energy": 3, "sites_by_unpaired_electrons": {"0": 6}, "the_guests_spin_and_bonds_are_of": "the 3 of these sites with no carrier elsewhere", "bonds_of_the_added_C": {"Ge": {"mean_number": 2.7, "mean_length_angstrom": 2.12}, "O": {"mean_number": 1.0, "mean_length_angstrom": 1.29}}, "formation_energy_in_r2scan_ev": null}], "film": {"cells": 6, "atoms_in_a_cell": {"Ge": 36, "O": 72}, "atoms_of_all_its_cells_by_number_of_bonds_in_r2scan": {"Ge": {"4": 215, "5": 1}, "O": {"2": 431, "3": 1}}, "density_in_r2scan_rvv10_g_per_cm3": 3.62, "static_dielectric_constant_in_r2scan": 5.36, "electronic_dielectric_constant_in_r2scan": 2.6, "gap_in_hse06_ev": 5.22, "gap_in_r2scan_ev": 3.94, "cells_found_to_trap_one_hole_stably_with_nothing_added_in_hse06": "6 of 6", "level_of_that_hole_above_valence_edge_in_hse06_ev": {"mean": 0.5, "standard_deviation": 0.11, "sites": 6}, "cells_found_to_trap_one_electron_stably_with_nothing_added_in_hse06": "1 of 6"}, "run_times": ["a batch of r²SCAN relaxations in our DFT code, 226 runs (108 to 109 atoms): 17 to 2,729 s each on 16 vCPUs (AMD EPYC, Intel Xeon).", "a batch of r²SCAN single points in our DFT code, 6 runs (108 atoms): 11 to 20 s each on 16 vCPUs (AMD EPYC).", "a batch of HSE06 relaxations in our DFT code, 54 runs (108 to 109 atoms): 117 to 1,869 s each on 16 vCPUs (AMD EPYC).", "a batch of HSE06 single points in our DFT code, 12 runs (108 to 109 atoms): 38 to 1,180 s each on 16 vCPUs (AMD EPYC)."]}